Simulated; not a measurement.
{"formula": "LuRhAl", "space_group": "Pnma", "property": "orbital make-up of the electronic states", "method": {"name": "r²SCAN, with Löwdin's projections of the states", "program": "our DFT code", "known_error": "In our tests on 61 crystals, our DFT code and VASP agreed within 0.05 eV on a centre and 1 point on a share nine times in ten, but another choice of orbitals often changes a share by 10 to 60% of itself, and typically moves a centre by 0.1 eV, or by 0.3 for an early metal's d and 0.7 for a metal's p."}, "notes": ["Our DFT code projects the states on free atoms' orbitals, made orthogonal by Löwdin's method, and our own script averages over energy, so counts and shares are approximate.", "A shell's centre is the mean energy of the middle 80% of its filled states, over all its element's atoms, and its marks are the means around their 10% and 90% points. Its count includes its share of the bonds, so a formally empty shell has one too.", "Energies are from the Fermi level, and states are counted down to −12 eV, or −17 for Lu 5d and Al 3p. A shell may have gaps between its marks, so its centre is a mean and needn't be a level. Weight in a distant band can pull a mark far out, and the centre too.", "Densities of states are of both spins, and are converged to about 5%, except beside narrow peaks and in dips. Those at the Fermi level are averaged over about 0.1 eV, so beside a steep edge they take in its tail.", "The rest of the states lies in shells that aren't named, such as most elements' outer s, or in no orbital, as between the atoms. Most metals' empty p shells aren't projected on, so their neighbours' counts and shares take in part of that weight.", "The d shell of Lu is wide enough to take in part of the neighbours' states, so its weight in the filled states and at the Fermi level can be too high.", "r²SCAN puts Lu's filled 4f levels too high, so their centre is too shallow.", "These states are calculated without spin–orbit coupling, which would split Lu 4f."], "caution": "The crystal's structure or ground state is in some doubt; see the notes after the results.", "structure": {"cell": {"a": 6.692, "b": 4.157, "c": 7.832}, "sites": [["Lu", "4c", 0.0346, 0.25, 0.178], ["Rh", "4c", 0.2636, 0.25, 0.8757], ["Al", "4c", 0.1372, 0.25, 0.5587]], "relaxed_in": "r²SCAN", "starting_structure": "a calculated one from the Open Quantum Materials Database"}, "values": {"filled_shells": {"Lu 5d": {"electrons_per_atom": 2.0, "centre_eV": -2.71, "lower_mark_eV": -5.7, "upper_mark_eV": -0.4}, "Lu 4f": {"electrons_per_atom": 14.0, "centre_eV": -4.75, "lower_mark_eV": -4.8, "upper_mark_eV": -4.7}, "Rh 4d": {"electrons_per_atom": 8.5, "centre_eV": -2.75, "lower_mark_eV": -4.2, "upper_mark_eV": -1.6}, "Al 3p": {"electrons_per_atom": 2.1, "centre_eV": -3.09, "lower_mark_eV": -5.9, "upper_mark_eV": -0.4}}, "states_at_the_fermi_level_per_eV_per_atom": 0.49, "mean_states_per_eV_per_atom_in_ranges_from_the_fermi_level": {"−1.5 to 0 eV": 0.47, "−0.3 to 0 eV": 0.51, "0 to 0.3 eV": 0.44, "0 to 1.5 eV": 0.52}, "shares_at_the_fermi_level_percent": {"Lu 5d": 37, "Al 3p": 29, "Rh 4d": 23, "the rest": 12}, "states_at_the_fermi_level_per_eV_per_atom_of_its_element": {"Lu 5d": 0.54, "Lu 4f": 0.004, "Rh 4d": 0.33, "Al 3p": 0.43}}, "ground_state": {"method": "r²SCAN", "program": "our DFT code", "energy_above_hull_meV_per_atom": 0, "magnetic_order": "none"}, "notes_on_the_results": {"notes": ["Within 1.5 eV of the Fermi level the density of states, per eV and atom and averaged over about 0.1 eV, is highest (0.72) at +1.00 eV. Within 1.5 eV of the Fermi level it is lowest (0.34) at −1.10 eV.", "The remaining notes are on the crystal's structure and ground state.", "Learned potentials relaxed some other structures of this formula and put them higher, and DFT didn't calculate them, so one may still be lower."]}, "run_times": {"this_property": ["Our DFT code, r²SCAN single point with density of states (12 atoms, 270 k-points, 1,440-point k-mesh for the density of states): 40 s on 16 vCPUs (AMD EPYC)."]}}